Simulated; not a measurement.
{"formula": "C7H7NO6Sr", "space_group": "P-1", "property": "point defect", "of": {"defect": "N vacancy"}, "method": {"name": "DD-RSH-CAM supercell at one k-point, with the atoms held where r²SCAN+rVV10 left them after a search in PBEsol, and corrected for its size, with a higher spin's energy counted from its closed shell's by a second code", "program": "VASP 6.6.1, with our DFT code for the band gap and the permittivities, our DFT code for the energy of a higher spin against its closed shell, and pydefect 0.10.1 for the correction", "known_error": "Seven anion vacancies' levels were 0.2 eV from measured ones on average. None of those checks against measurement had a state whose energy was counted from its closed shell's by a second code, as one is here."}, "notes": ["Charges from +3 to −1 were calculated, in a supercell of 88 atoms whose images lie 9.2 Å apart. There, at one mean-value k-point, away from Γ, VASP relaxed 15 defect structures with PBEsol, and then, with r²SCAN+rVV10, the best at each charge that the defect held. A relaxation stops, often at its first step in the second functional, once it is predicted to gain under 4 meV more in the first or 8 meV in the second, and that gain is counted. One that runs out of steps may have up to 50 meV left. The size correction (after Kumagai and Oba) uses a static permittivity of 3.7 to 5.4 by axis.", "The remaining notes are on the crystal's structure and ground state.", "The gap in r²SCAN+rVV10 is typically 20 to 30% too narrow, by our tests."], "caution": "Some of these results are doubtful; see the notes after them.", "values": {"host_band_gap_eV": 6.73, "stable_charges": [1, 0, -1], "transition_levels": [{"charges": "+1/0", "above_valence_band_eV": 1.56, "below_conduction_band_eV": 5.16}, {"charges": "0/-1", "above_valence_band_eV": 4.1, "below_conduction_band_eV": 2.63}]}, "structure": {"cell": {"a": 7.656, "b": 7.966, "c": 8.036, "alpha": 88.43, "beta": 71.37, "gamma": 72.68}, "sites": [["Sr", "2i", 0.1929, 0.151, 0.369], ["C", "2i", 0.1304, 0.872, 0.1738], ["C", "2i", 0.1762, 0.6948, 0.0844], ["C", "2i", 0.1825, 0.6757, 0.9114], ["C", "2i", 0.2108, 0.4854, 0.6554], ["C", "2i", 0.211, 0.5436, 0.1752], ["C", "2i", 0.2239, 0.5077, 0.8353], ["C", "2i", 0.2608, 0.3639, 0.9358], ["O", "2i", 0.0275, 0.9023, 0.3335], ["O", "2i", 0.1325, 0.6229, 0.5915], ["O", "2i", 0.201, 0.9846, 0.0864], ["O", "2i", 0.2743, 0.3331, 0.5788], ["O", "2i", 0.3518, 0.8509, 0.4703], ["O", "2i", 0.4445, 0.9351, 0.7574], ["N", "2i", 0.2533, 0.3809, 0.1033], ["H", "2i", 0.1478, 0.7902, 0.8385], ["H", "2i", 0.2021, 0.5553, 0.3124], ["H", "2i", 0.2924, 0.2313, 0.8803], ["H", "2i", 0.2794, 0.7664, 0.5071], ["H", "2i", 0.3558, 0.9411, 0.8785], ["H", "2i", 0.3782, 0.9192, 0.6766], ["H", "2i", 0.4899, 0.7836, 0.4284]], "relaxed_in": "r²SCAN+rVV10", "starting_structure": "a measured one from the Crystallography Open Database"}, "ground_state": {"method": "r²SCAN+rVV10", "program": "our DFT code", "energy_above_hull_meV_per_atom": 145, "magnetic_order": "none"}, "notes_on_the_results": {"notes": ["VASP then ran DD-RSH-CAM on three of the defect's structures and on the perfect cell, with the atoms held. Those are the states that were stable in r²SCAN or might become so, and the hybrid hasn't tested any other charge. The valence-band top is the perfect cell's highest level, moved by r²SCAN's step from its k-point to the true top, and the gap of 6.7 eV is DD-RSH-CAM's by our DFT code. DD-RSH-CAM's share of exact exchange falls from 100% at short range to 37% at long range, which is the inverse of the crystal's electronic permittivity, and is half way between at 0.4 Å.", "As the Fermi level rises through the gap, the defect's charge goes from +1 to 0, then −1. (+1/0) lies 1.56 eV above the valence-band top and 5.16 eV below the conduction-band bottom. (0/−1) lies 4.10 eV above the valence-band top and 2.63 eV below the conduction-band bottom.", "At a charge of +1, with two unpaired electrons and 85% of the atoms' spin on five C, one H atom nearby moves 1.4 Å, and then has 1 C at 1.09 Å, while one other H atom moves 1.0 Å, and two C have formed a bond of 1.42 Å. At a charge of 0, with one unpaired electron and 71% of the atoms' spin on three C, one H atom nearby moves 1.1 Å, and then has 1 C at 1.08 Å, while one other H atom moves 0.9 Å, and two C have formed a bond of 1.44 Å. At a charge of −1, its 2 nearest C (at first 1.34 Å away) move about 0.2 Å inwards, and two C have formed a bond of 1.39 Å.", "Where a closed shell's last filled and first empty orbitals lay close in energy and were at least partly localised, our DFT code relaxed it in r²SCAN+rVV10 both without spin and as a triplet. For the charge of +1, where they lay 0.38 eV apart, the triplet was then relaxed in VASP too, and there it lies 0.21 eV lower than the closed shell, and so takes its place. Our DFT code then ran DD-RSH-CAM on both spins, each held at its own structure in r²SCAN+rVV10. The higher spin's energy is VASP's for the closed shell plus our DFT code's difference, and its atoms' spins are our DFT code's, by Hirshfeld's partition. In DD-RSH-CAM the triplet at +1 is 0.41 eV lower than the closed shell, and takes its place. No state with opposed spins and no net moment was sought.", "At a charge of 0, DD-RSH-CAM leaves a force of 1.0 eV/Å, net of any in the perfect cell, on an atom, so that state might gain up to some tenths of an eV by relaxing.", "Each charge's spin was chosen at a k-point that splits degenerate levels, and in PBEsol unless another came close there or a triplet was run as above, so a higher one may be the true one. Only the nearest neighbours are listed, so longer bonds may be left out.", "In the study in r²SCAN, the last hole at a charge of +1 is bound hardly more deeply, if at all, than one that traps itself in the perfect crystal, which gains 0.77 eV with its self-interaction avoided. So it may belong or pass to the host, and that charge may not be stable. In our tests on nine oxides of Zn, Cd or main-group metals, DD-RSH-CAM's gap was always wider than the measured one, by 0.7 eV on average. So this gap may be too wide, and levels may lie nearer one edge or both than is given."]}, "run_times": {"this_property": ["Our DFT code, r²SCAN DFPT permittivity and Born charges with their ground state (44 atoms, 3×3×3 k-mesh, further k-points of its own for the field's response): 23 s on 16 vCPUs (Intel Xeon).", "Our DFT code, RPA@r²SCAN dielectric matrix at one q-point with its ground state (44 atoms, 1 k-point, 1,844 empty bands, 150 eV screening cutoff): 37 s on 16 vCPUs (Intel Xeon).", "Our DFT code, DD-RSH-CAM single point (44 atoms, 12 k-points): 1.7 min on 16 vCPUs (Intel Xeon).", "Our DFT code, DD-RSH-CAM's screened stand-in single point with band energies (44 atoms, 12 k-points, bands at 5 k-points): 7.4 min on 16 vCPUs (Intel Xeon).", "Our DFT code, r²SCAN single point, 2 runs (44 atoms): 8 s (3×3×3 k-mesh) and 19 s (96 k-points) on 16 vCPUs (AMD EPYC).", "Our DFT code, r²SCAN single point with band energies, 3 runs (44 atoms, 3×3×3 k-mesh): from 11 s (bands at 15 k-points) to 22 s (bands at 124 k-points) on 16 vCPUs (AMD EPYC), summing to 50 s.", "Our DFT code, HSE06 single point with band energies (44 atoms, 12 k-points, bands at 5 k-points): 4.3 min on 16 vCPUs (Intel Xeon).", "Our DFT code, r²SCAN single point with band energies (44 atoms, 48 k-points, bands at 4 k-points): 18 s on 16 vCPUs (Intel Xeon).", "Our DFT code, r²SCAN DFPT Γ-point phonons, permittivity and Born charges with their ground state (44 atoms, 3×3×3 k-mesh, further k-points of its own for the field's response): 2.6 min on 16 vCPUs (Intel Xeon).", "pydefect, finite-size charge corrections, 22 runs: 2 to 3 s each on 4 vCPUs, summing to 47 s.", "Our DFT code, r²SCAN+rVV10 relaxation of a supercell's atoms, to compare its spins, 2 runs (87 atoms, 1 k-point): 80 s (4 steps) and 2.8 min (spin-polarised, 6 steps) on 4 vCPUs (Intel Xeon).", "Our DFT code, DD-RSH-CAM single point of a supercell, to compare its spins, 2 runs (87 atoms, 1 k-point): 5.6 min and 10 min (spin-polarised) on 4 vCPUs (Intel Xeon).", "Its runs, timed or not, include those on the perfect crystal, and the semilocal search for the defect's structures."]}}